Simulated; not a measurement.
{"formula": "Ba2NdNbO6", "space_group": "C2/m", "property": "relaxed structure and formation energy", "method": {"name": "r²SCAN", "program": "our DFT code", "known_error": "On compounds of trivalent lanthanides with 4f in the core in our tests, it missed measured volumes by 1.5% and five formation enthalpies by 0.1 eV per atom on average. Its competing phases and elements may have used any of our builds. Put on one zero, their energies agreed within 0.13 meV per atom in nine of ten, but about one magnetic run in fifty ended in another state."}, "notes": ["A learned potential took the relaxation's first steps, and DFT finished it. No distortion of lower symmetry was looked for, except any that an order of spins or orbitals brings, so the crystal may be unstable against one.", "The hull is built from a list of measured and predicted phases of these elements, in the same method. Most of those were relaxed by a learned potential and then loosely by DFT, which in a few left the potential's cell as it was.", "A label such as O1 counts that element's sites, in the structure's order.", "The formation energy is relative to bcc Ba, double hcp Nd, bcc Nb and O₂ molecules.", "Nd is calculated as trivalent, with its 4f electrons held in the core, so their moment and levels are left out. Its PAW file is pslibrary's, regenerated with an added f projector that was set by agreement with VASP.", "Holding 4f in the core leaves false steps in formation energy from one lanthanide to the next. In our tests against measurement, and relative to La₂O₃, the sesquioxides in plain r²SCAN are bound too weakly by 0.4 eV for each Pr, 0.25 for Nd and 0.1 for Sm, and too strongly by up to 0.1 for Tb to Er and 0.2 for Tm. Gd's and Lu's, with 4f in the valence, are 0.15 and 0.2 too weak on that scale. The steps are smaller in alloys. The energy above the hull mostly cancels these steps. A frozen 4f shell overstates the lanthanides' contraction. In our r²SCAN tests against measured cells, insulators' volumes were typically 2% too large with Pr or Nd and 1 to 2% too small with Dy to Tm, against 0.5% too large with Y, La or Lu.", "The gap in r²SCAN is usually too narrow, but the 4f levels that are left out, above all Pr's and Tb's, can really lie inside a wide gap, and make the real one narrower still."], "structure": {"cell": {"a": 10.483, "b": 6.064, "c": 6.119, "beta": 125.28}, "sites": [["Ba", "4i", 0.2486, 0, 0.7434], ["Nd", "2a", 0, 0, 0], ["Nb", "2d", 0, 0.5, 0.5], ["O", "4i", 0.271, 0, 0.2061], ["O", "8j", 0.0351, 0.2678, 0.3072]], "relaxed_in": "r²SCAN", "before_relaxation": {"source": "a measured one from the Crystallography Open Database", "space_group": "C2/m", "cell": {"a": 10.47, "b": 6.045, "c": 6.079, "beta": 125.36}, "sites": [["Ba", "4i", 0.2491, 0, 0.7472], ["Nd", "2a", 0, 0, 0], ["Nb", "2d", 0, 0.5, 0.5], ["O", "4i", 0.276, 0, 0.229], ["O", "8j", 0.026, 0.266, 0.307]]}}, "values": {"formation_energy_eV_per_atom": -3.292, "energy_above_hull_meV_per_atom": 0, "band_gap_eV": 3.57, "gap_is_direct": false, "least_direct_gap_eV": 3.61, "density_g_per_cm3": 6.36, "volume_Å3_per_atom": 15.88, "magnetic_order_without_4f_moments": "none", "dimensions_of_bonding": 3, "is_polar": false, "nearest_neighbours_Å": {"Nb–O": 2.0, "Nd–O": 2.35, "Ba–O": 2.7}, "neighbours": {"Ba": "11 O at 2.70 to 3.31 Å [1 more O at 3.43 Å]", "Nd": "6 O at 2.35 Å [NdO₆ octahedron]", "Nb": "6 O at 2.00 Å [NbO₆ octahedron]", "O1": "1 Nb at 2.00 Å, 1 Nd at 2.35 Å and 3 Ba (1 at 2.70 and 2 at 3.07 Å)", "O2": "1 Nb at 2.00 Å, 1 Nd at 2.35 Å and 4 Ba (2 at 2.81 to 2.83 and 2 at 3.24 to 3.31 Å)"}, "shortest_distances_of_other_pairs_Å": {"Ba–Nb": 3.7, "Ba–Nd": 3.71}, "lowest_mixture_of_other_formulas": [{"formula": "Ba4Nb2O9", "space_group": "P6_3/m", "share_of_atoms": 0.75, "formation_energy_eV_per_atom": -3.145, "structure_is_from": "the Materials Project"}, {"formula": "Nd2O3", "space_group": "Ia-3", "share_of_atoms": 0.25, "formation_energy_eV_per_atom": -3.616, "structure_is_from": "the Materials Project"}], "energy_above_that_mixture_meV_per_atom": -29}, "measured": ["Measured at an unlisted temperature: a = 10.470 Å, b = 6.045 Å, c = 6.079 Å and β = 125.36° (Fu and IJdo, Journal of Solid State Chemistry 179, 1022, 2006; COD 1528499). The relaxed volume is 1.2% larger. In the measured cell, the relaxed fractional coordinates put every atom within 0.12 Å of its measured place.", "The measured static permittivity is 44, by microwave dielectric resonance, on a ceramic of 98% density (Abdul Khalam et al., Materials Science and Engineering B, 2004).", "Measured on Ba2NdNbO6 (C2/m): band gap 3.9 eV (nanostructure, UV-visible absorption).", "Measured on NdBa2NbO6 (Fm-3m): density 6.534 g/cm³.", "Measured: volume 15.69 Å³/atom (diffraction)."], "notes_on_the_results": {"notes": ["Through its 11 O, Ba shares faces with 4 Ba, 3 Nd and 3 Nb, edges with 2 Ba, 1 Nd and 1 Nb, and corners with 10 Ba. Through its 6 O, Nd shares faces with 6 Ba, edges with 2 Ba, and corners with 6 Nb. Through its 6 O, Nb shares faces with 6 Ba, edges with 2 Ba, and corners with 6 Nd.", "Another structure of this formula, one built by analogy with a form of Ba₂PrNbO₆, in space group R-3, lies 1 meV per atom above the crystal, which counts as a tie, and has nearly the same volume.", "The relaxed crystal is itself among the listed phases, one from the Materials Project, and the Materials Project or the COD lists a sample in its space group.", "No moments survive from a start with parallel spins.", "The band gap is indirect, from a point near k = (0.38, 0.38, −0.52) to the zone-boundary point k = (1, 0, 0). The least direct gap lies at the zone-boundary point k = (1, 0, 0). Here k is in the reciprocal axes of the conventional cell."]}, "run_times": {"relaxation_and_ground_state": ["Our DFT code, r²SCAN single point, 2 runs (10 atoms): 8 s (4×4×4 k-mesh, spin-polarised) and 12 s (6×6×6 k-mesh) on 4 vCPUs (AMD EPYC).", "Our DFT code, r²SCAN relaxation (10 atoms, 4×4×4 k-mesh, 5 steps): 12 s on 4 vCPUs (AMD EPYC).", "Our DFT code, r²SCAN single point with band energies (10 atoms, 4×4×4 k-mesh, bands at 135 k-points): 9 s on 16 vCPUs (AMD EPYC).", "Our DFT code, r²SCAN single point with band energies (10 atoms, 4×4×4 k-mesh, bands at 48 k-points): 9 s on 4 vCPUs (AMD EPYC).", "Together these used 5.1 vCPU-minutes."]}}